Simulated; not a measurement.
{"formula": "Cs6BrCl5", "space_group": "C2/m", "property": "refractive index and optical absorption", "method": {"name": "r²SCAN+rVV10 by independent particles, moved to HSE06's gap, without excitons, local fields, phonons or spin–orbit coupling", "program": "dft", "known_error": "In our tests on 54 crystals with direct gaps over 1.2 eV, it missed the refractive index measured below the gap by 3% on average, while Abbe numbers were about a quarter too high, and absorption near the edge was often only half the measured."}, "notes": ["The onsets rest on HSE06's gap, which is too narrow in such halides, and leave out excitons, which lower a real edge and so take back part of that error. In our tests on five, that gap lay from 1.5 eV under the measured edge of absorption to 0.3 above it.", "The remaining notes are on the crystal's structure and ground state.", "The gap of a halide in r²SCAN+rVV10 is typically 25 to 35% too narrow, by our tests."], "caution": "Some of these results are doubtful; see the notes after them.", "structure": {"cell": {"a": 8.542, "b": 14.794, "c": 8.54, "beta": 109.5}, "sites": [["Cs", "4i", 0.257, 0, 0.7467], ["Cs", "8j", 0.2443, 0.3294, 0.7455], ["Br", "2a", 0, 0, 0], ["Cl", "2d", 0, 0.5, 0.5], ["Cl", "4g", 0, 0.3325, 0], ["Cl", "4h", 0, 0.1637, 0.5]], "relaxed_in": "r²SCAN+rVV10", "starting_structure": "a calculated one from the Alexandria database"}, "values": {"refractive_index_at_long_wavelengths": 1.59, "electronic_permittivity": 2.52, "refractive_index_at_589_nm": 1.61, "birefringence_at_long_wavelengths": 0.0, "birefringence_at_589_nm": 0.0, "abbe_number": 46, "onset_of_direct_absorption_at_1_per_μm_eV": 6.01, "onset_above_band_gap_eV": 0.08, "onset_of_direct_absorption_at_10_per_μm_eV": 6.55, "direct_absorption_at_589_nm_per_μm": 0, "efficiency_of_an_ideal_solar_cell_0.5_μm_thick_by_direct_absorption_percent": 0.0}, "ground_state": {"method": "r²SCAN+rVV10", "program": "dft", "energy_above_hull_meV_per_atom": 41, "magnetic_order": "none"}, "notes_on_the_results": {"notes": ["Every transition is moved up by 0.75 eV, which makes the least direct gap 5.93 eV, as in HSE06. That is also its band gap.", "The transition across r²SCAN+rVV10's least direct gap, at Γ, is weak: its Kane energy 2|p|²/m is 0.78 eV, as a mean over polarisations. The first transition at that point whose mean Kane energy is 1 eV or more lies 0.05 eV higher.", "The polarisations' onsets lie close together: their spread, from where one reaches 1 per μm to where all do, is 0.02 eV.", "Up to 13 eV, the mean ε₂, smoothed by 0.1 eV, has peaks of 2.4 at 8.3 eV, 3.5 at 9.8 eV and 2.6 at 11.0 eV.", "Spin–orbit coupling, which is left out, narrows the least direct gap by 0.12 eV, and may move the onsets by as much."]}, "run_times": {"this_property": ["HSE06 single point with band energies (12 atoms, 18 k-points, bands at 6 k-points): 31 s on 16 vCPUs (Intel Xeon).", "r²SCAN+rVV10 single point with independent-particle optics (12 atoms, 36 k-points, 133 bands, k·p interpolation between the k-points): 1.8 min on 4 vCPUs (Intel Xeon).", "r²SCAN+rVV10 single point with independent-particle optics (12 atoms, 36 k-points, 1 k-point for the optics, 44 empty bands): 57 s on 4 vCPUs (Intel Xeon).", "Together these used 19 vCPU-minutes."]}}